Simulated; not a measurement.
{"formula": "RuOF", "space_group": "P2_1/c", "property": "Mössbauer parameters", "of": {"nucleus": "99Ru"}, "method": {"name": "r²SCAN", "program": "dft", "known_error": "In our tests its isomer shifts missed 11 measured ones by 0.06 mm/s on average, of a range of 1.9."}, "notes": ["The parameters are for atoms at rest. Velocities are for the γ ray of 89.4 keV. The coupling is eQVzz, for the excited level's tabulated quadrupole moment Q of +231 mb (Stone, IAEA, INDC(NDS)-0833, 2021).", "The isomer shift is against Ru metal, from the density at the nucleus by a straight line that is fitted to the measured shifts of 11 sites. Four of those are complex ions, which we calculated in salts of our own choice. We haven't compared this nucleus's calculated couplings with measured ones."], "values": {"sites": {"Ru": {"isomer_shift_mm_per_s": -0.65, "quadrupole_coupling_mm_per_s": -0.77, "Vzz_1e21_V_per_m2": -9.88, "asymmetry": 0.29, "Vzz_axis": "towards a neighbouring O"}}}, "structure": {"cell": {"a": 5.039, "b": 4.688, "c": 5.66, "beta": 98.92}, "sites": [["Ru", "4e", 0.2364, 0.0272, 0.3654], ["O", "4e", 0.0849, 0.1976, 0.6352], ["F", "4e", 0.4061, 0.7115, 0.6092]], "relaxed_in": "r²SCAN", "starting_structure": "a calculated one from the Open Quantum Materials Database"}, "ground_state": {"method": "r²SCAN", "program": "dft", "energy_above_hull_meV_per_atom": 105, "magnetic_order": "none"}, "notes_on_the_results": {"notes": ["By Löwdin's projections, Ru's d orbitals hold 6.53 electrons, and dxy + dx²−y² − (dxz + dyz)/2 − dz² is −0.24, with z along the axis of Vzz. These counts move charge from anions to cations, so they compare only between sites with like neighbours, and to about 0.03 electron. A positive imbalance makes Vzz more positive, but uneven p orbitals, which aren't counted, often outweigh it."]}, "run_times": {"this_property": ["r²SCAN single point with electric field gradients, 2 runs (12 atoms): 12 s (672 k-points) and 21 s (1,386 k-points) on 16 vCPUs (AMD EPYC).", "r²SCAN single point (12 atoms, 672 k-points): 14 s on 16 vCPUs (AMD EPYC).", "Together these used 13 vCPU-minutes."]}}